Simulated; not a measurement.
{"subject": "A step of wet etching: the Si–O bond of SiF₃–OSiH₃, attacked in water by OH⁻, with 1 further water molecule", "context": "The cluster is a free molecule that stands for one site of SiO₂, with no lattice to hold it. The etchant is met in TMAH, KOH and ammonia baths. Clusters and etchants are crossed systematically, so this needn't be a workable etch, and one step's rate isn't a film's etch rate.", "cluster_smiles": "F[Si:1](F)(F)[O:2][SiH3]", "etchant_smiles": "[OH-:3]", "numbered_atoms": "1 is the centre, 2 leaves it, and 3 or an atom like it attacks. Protons on N, O, S and halogens are free to move, so the names are of the starting forms.", "total_charge": -1, "method": {"search": "A learned potential (OrbMol-v2), with a correction for the solvent that we fitted to DFT, searched at random for the complexes, intermediates and saddles, with protons passing directly or by way of the other molecules. It kept only paths on which the named etchant breaks the named bond, though a water may bind the centre too, and which leave the cluster's other bonds whole. So an attack by another of the molecules, on another bond or on a capping group may be faster. Most of that search ran on a quicker network that we taught to copy the potential, which then refined the lowest. All structures are closed shells, so no path by way of radicals, or of the solid's own electrons and holes, was searched.", "structures_and_vibrations": "B3LYP-D4 in PySCF, in a C-PCM continuum of water with SMD's radii (but at least 2 Å for metals), then converged the lowest candidates, followed each saddle downhill to both its ends by relaxations in short steps, and gave the vibrations, by differences of its forces. Its basis is def2-SVP on H to F, and def2-TZVP on heavier atoms without the main groups' f functions, with diffuse functions on N, chalcogens and halogens. Every structure, vibration and energy here is from DFT or beyond. ", "energies": "Final energies are single points by PySCF, in the def2-TZVPD basis with density fitting, in SMD's continuum of water at 25 °C, with SMD18's radii for Br and I and at least 2 Å for each metal. Elements past Kr have def2's scalar-relativistic core potentials, and there is no other relativity, no spin–orbit coupling and no counterpoise correction. The second continuum is C-PCM, with 1.2 times the van der Waals radii (1.32 Å for H, and at least 2.4 Å for metals) and no surface tensions. The values in a vacuum are on the same structures. There most ions with two or more negative charges don't bind their last electrons, which only the basis holds in. CCSD(T) is a composite estimate of its basis limit in a vacuum, with ωB97M-V's solvation energy added: Hartree–Fock in quadruple zeta, MP2's correlation extrapolated from triple and quadruple zeta (both by PySCF), and Psi4's DLPNO-CCSD(T) less its local MP2 in triple zeta, with its normal cut-offs, but for a tight one on pairs and looser ones on triples. The bases are jun-cc-pV(n+d)Z for H, B to F and Al to Cl, cc-pwCVnZ for the d block, and aug-cc-pwCVnZ less its highest diffuse shell for the heavier p block, with core potentials from Cu on. The d block's outer cores and the heavier p block's d shells are correlated, and other cores are frozen. On 14 small reactions of ours, the local approximation was 0.014 eV (0.6% of their mean size) from canonical CCSD(T) on average, and at most 0.04 eV (3%), and bound every complex a little too weakly.", "charges_and_bond_orders": "Charges, Wiberg's bond orders (both in intrinsic atomic orbitals) and frontier levels are ωB97M-V's in SMD. Atoms are numbered by their lines in that point's own structure, and angles are in degrees.", "free_energies": "A free energy adds to each method's energy the zero-point and thermal terms of a rigid rotor and harmonic oscillator, with Grimme's free-rotor entropy for soft modes, at 1 mol/L. Each state is the lowest arrangement that was found for it, with no symmetry number or entropy of conformers, so values are for one bond. Changes of conformer and of hydrogen bonds, the moves of protons away from an intermediate's centre or within the reactants' and products' complexes, and a metal's uptake of water are all taken to be fast.", "barriers_and_rates": "The barrier is the largest rise in free energy along the path, from the separate reactants, their complex, or any intermediate that is reached before that rise's top. B3LYP-D4, with estimated thermal terms, judges which minima off the path are so reached. But where such a minimum seemed deep enough to raise the barrier, and its way in lay within about 30 kJ/mol of that top, ωB97M-V at 25 °C settles it for all methods. Every method's barrier is along the path that is lowest by ωB97M-V, which needn't be its own lowest. Rates are Eyring's, with no tunnelling or recrossing. The continuum is that of pure water at 25 °C at every temperature, which is a rough stand-in for a hot or concentrated bath, and its own entropy is counted in the energy. Bringing molecules together costs a gas's entropy here, so a barrier from the separate reactants probably grows too fast with temperature, by roughly 15 kJ/mol in 100 K, and these rates give no reliable activation energy."}, "known_errors": "These calculations missed their check against measurements, in every method. On 31 measured rates of molecules in water, ωB97M-V's barriers are 13 kJ/mol (17%) off on average, which is over a hundredfold in rate. It orders 49 of 53 clearly different pairs of molecules' rates rightly, but its differences are about as far off as the measured ones are large. Against 19 etch rates of Si, Ge and their compounds, each taken as one site's barrier, it's 27 kJ/mol (30%) off, and orders only 16 of 21 clear pairs rightly, so it doesn't predict selectivities. Its 22 activation energies are 30 kJ/mol (51%) too low on average. No molecule tested an oxidation, fluoride's attack on Si, or any bond of Si or Ge but Si–O, and nothing tested HfO₂, ZrO₂, a low-k film or any III–V compound but AlN. For Si–O bonds, ωB97M-V's barriers are 13 kJ/mol (19%) too high on average for four methylsiloxanes with H₃O⁺ and OH⁻, but 30 (30%) too low against six etch rates of silica. The continuum alone hydrates a small ion too weakly, so with few waters the separate reactants lie too high, by tens of kJ/mol where there are none, and the levels above them are too low. The barrier can still be much higher, with so little water to carry a proton or hydrate the group that leaves. Water's own path also runs in such a bath, so a barrier above water's doesn't mean that this etchant slows the step. In our own tests, three new searches in place of the one, with an earlier and less thorough way of following them up, moved 102 barriers by 4 kJ/mol (6%) on average, 13 of them by over 10, and by at most 26. Converging and vibrating the structures again in a triple-zeta basis on every atom moved 21 smaller cases' barriers by 1.2 kJ/mol (1.4%) on average, and by at most 4. The forces leave out the grid's response. Adding it, on a finer grid, moved 34 structures' free energies by 0.3 kJ/mol on average (0.4% of a typical barrier), and by at most 3.", "separate_reactants": {"about": "The zero of every level is the cluster alone at 1 mol/L, and the etchant together with its waters at 1 mol/L, each in the continuum.", "cluster": {"centre": "Si2", "centre's_charge": 2.16, "centre's_neighbours": [{"atoms": "Si2–O5", "group": "O(Si), which leaves", "length_ang": 1.569, "bond_order": 0.81, "charge": -1.02, "hydrogen_bonds_accepted": 0}, {"atoms": "Si2–F1", "group": "F", "length_ang": 1.585, "bond_order": 0.66, "charge": -0.57, "hydrogen_bonds_accepted": 0, "angle_from_the_leaving_atom": 112}, {"atoms": "Si2–F3", "group": "F", "length_ang": 1.586, "bond_order": 0.66, "charge": -0.57, "hydrogen_bonds_accepted": 0, "angle_from_the_leaving_atom": 112}, {"atoms": "Si2–F4", "group": "F", "length_ang": 1.586, "bond_order": 0.66, "charge": -0.57, "hydrogen_bonds_accepted": 0, "angle_from_the_leaving_atom": 112}], "highest_filled_eV": -11.712, "lowest_empty_eV": 0.612}, "etchant_with_its_waters": {"molecules": "OH⁻ + H₂O", "highest_filled_eV": -9.357}}, "mechanism": "associative: the centre takes a new group, and the bond breaks afterwards", "lowest_path_found": [{"point": "the reactants' complex", "molecules": "Si₂H₃OF₃ + OH⁻ + H₂O", "free_energy_at_25_C_kJ_per_mol": {"ωB97M-V": 27.5, "PBE0-D3(BJ)": 30.4, "r²SCAN-D4": 25.3, "LC-ωPBE-D3(BJ)": 30.8, "CCSD(T)": 29.4, "ωB97M-V in C-PCM": 29.9}, "energy_without_thermal_terms_by_ωB97M-V_kJ_per_mol": -13.5, "centre": "Si2", "centre's_charge": 2.14, "centre's_neighbours": [{"atoms": "Si2–O5", "group": "O(Si), which leaves", "length_ang": 1.568, "bond_order": 0.81, "charge": -1.02, "hydrogen_bonds_accepted": 0}, {"atoms": "Si2–F1", "group": "F", "length_ang": 1.585, "bond_order": 0.66, "charge": -0.57, "hydrogen_bonds_accepted": 0, "angle_from_the_leaving_atom": 113}, {"atoms": "Si2–F3", "group": "F", "length_ang": 1.585, "bond_order": 0.66, "charge": -0.57, "hydrogen_bonds_accepted": 0, "angle_from_the_leaving_atom": 113}, {"atoms": "Si2–F4", "group": "F", "length_ang": 1.59, "bond_order": 0.65, "charge": -0.57, "hydrogen_bonds_accepted": 0, "angle_from_the_leaving_atom": 111}]}, {"point": "held point 1", "what": "No lower saddle was found for this part, in which Si2–O7 forms and H13 moves from O7 to O8. In its place this is the structure relaxed with Si2–O7 held apart, from which DFT falls to the bonded side when it's let go.", "force_left_on_that_bond_eV_per_ang": 0.04, "free_energy_at_25_C_kJ_per_mol": {"ωB97M-V": 28.4, "PBE0-D3(BJ)": 30.8, "r²SCAN-D4": 26.5, "LC-ωPBE-D3(BJ)": 31.6, "CCSD(T)": 30.5, "ωB97M-V in C-PCM": 31.7}, "energy_without_thermal_terms_by_ωB97M-V_kJ_per_mol": -15.0, "centre": "Si2", "centre's_charge": 2.14, "centre's_neighbours": [{"atoms": "Si2–O5", "group": "O(Si), which leaves", "length_ang": 1.572, "bond_order": 0.81, "charge": -1.02, "hydrogen_bonds_accepted": 0}, {"atoms": "Si2–F1", "group": "F", "length_ang": 1.584, "bond_order": 0.66, "charge": -0.57, "hydrogen_bonds_accepted": 0, "angle_from_the_leaving_atom": 113}, {"atoms": "Si2–F3", "group": "F", "length_ang": 1.585, "bond_order": 0.66, "charge": -0.57, "hydrogen_bonds_accepted": 0, "angle_from_the_leaving_atom": 114}, {"atoms": "Si2–F4", "group": "F", "length_ang": 1.59, "bond_order": 0.65, "charge": -0.57, "hydrogen_bonds_accepted": 0, "angle_from_the_leaving_atom": 110}, {"atoms": "Si2–O7", "group": "OH₂", "length_ang": 3.369, "bond_order": 0.03, "charge": -0.9, "hydrogen_bonds_accepted": 0, "angle_from_the_leaving_atom": 77}]}, {"point": "intermediate 1", "what": "an adduct", "molecules": "Si₂H₄O₂F₃⁻ + H₂O", "free_energy_at_25_C_kJ_per_mol": {"ωB97M-V": -111.1, "PBE0-D3(BJ)": -103.2, "r²SCAN-D4": -108.3, "LC-ωPBE-D3(BJ)": -109.1, "CCSD(T)": -105.8, "ωB97M-V in C-PCM": -126.7}, "energy_without_thermal_terms_by_ωB97M-V_kJ_per_mol": -167.6, "centre": "Si2", "centre's_charge": 2.0, "centre's_neighbours": [{"atoms": "Si2–O5", "group": "O(Si), which leaves", "length_ang": 1.674, "bond_order": 0.65, "charge": -1.01, "hydrogen_bonds_accepted": 1}, {"atoms": "Si2–F1", "group": "F", "length_ang": 1.691, "bond_order": 0.51, "charge": -0.65, "hydrogen_bonds_accepted": 0, "angle_from_the_leaving_atom": 91}, {"atoms": "Si2–F3", "group": "F", "length_ang": 1.728, "bond_order": 0.48, "charge": -0.65, "hydrogen_bonds_accepted": 0, "angle_from_the_leaving_atom": 90}, {"atoms": "Si2–F4", "group": "F", "length_ang": 1.644, "bond_order": 0.59, "charge": -0.61, "hydrogen_bonds_accepted": 0, "angle_from_the_leaving_atom": 117}, {"atoms": "Si2–O7", "group": "OH", "length_ang": 1.666, "bond_order": 0.72, "charge": -0.92, "hydrogen_bonds_accepted": 0, "angle_from_the_leaving_atom": 122}], "imaginary_modes_counted_as_real_per_cm": ["12i"]}, {"point": "saddle 1", "what": "Between the two ends of its descents, Si2–O5 breaks and H12 moves from O7 to O5.", "unstable_mode_per_cm": "180i", "that_mode_mostly_changes": ["Si2–O5", "O5–H12"], "free_energy_at_25_C_kJ_per_mol": {"ωB97M-V": -25.0, "PBE0-D3(BJ)": -24.2, "r²SCAN-D4": -31.1, "LC-ωPBE-D3(BJ)": -19.3, "CCSD(T)": -21.5, "ωB97M-V in C-PCM": -42.0}, "energy_without_thermal_terms_by_ωB97M-V_kJ_per_mol": -76.8, "centre": "Si2", "centre's_charge": 2.09, "centre's_neighbours": [{"atoms": "Si2–O5", "group": "O(Si), which leaves", "length_ang": 2.589, "bond_order": 0.12, "charge": -1.07, "hydrogen_bonds_accepted": 2}, {"atoms": "Si2–F1", "group": "F", "length_ang": 1.593, "bond_order": 0.64, "charge": -0.57, "hydrogen_bonds_accepted": 0, "angle_from_the_leaving_atom": 82}, {"atoms": "Si2–F3", "group": "F", "length_ang": 1.595, "bond_order": 0.64, "charge": -0.57, "hydrogen_bonds_accepted": 0, "angle_from_the_leaving_atom": 83}, {"atoms": "Si2–F4", "group": "F", "length_ang": 1.605, "bond_order": 0.63, "charge": -0.59, "hydrogen_bonds_accepted": 0, "angle_from_the_leaving_atom": 172}, {"atoms": "Si2–O7", "group": "OH", "length_ang": 1.604, "bond_order": 0.83, "charge": -0.94, "hydrogen_bonds_accepted": 0, "angle_from_the_leaving_atom": 68}], "other_changing_bonds": [{"atoms": "O5–H12", "length_ang": 1.618, "bond_order": 0.14}]}, {"point": "the products' complex", "molecules": "SiH₂O₂F₃⁻ + SiH₄O", "free_energy_at_25_C_kJ_per_mol": {"ωB97M-V": -99.8, "PBE0-D3(BJ)": -93.3, "r²SCAN-D4": -98.6, "LC-ωPBE-D3(BJ)": -97.3, "CCSD(T)": -93.4, "ωB97M-V in C-PCM": -116.9}, "energy_without_thermal_terms_by_ωB97M-V_kJ_per_mol": -162.3, "centre": "Si2", "centre's_charge": 2.0, "centre's_neighbours": [{"atoms": "Si2–O5", "group": "OH(Si), which leaves", "length_ang": 3.829, "bond_order": 0, "charge": -0.94, "hydrogen_bonds_accepted": 0}, {"atoms": "Si2–F1", "group": "F", "length_ang": 1.702, "bond_order": 0.5, "charge": -0.66, "hydrogen_bonds_accepted": 0}, {"atoms": "Si2–F3", "group": "F", "length_ang": 1.708, "bond_order": 0.49, "charge": -0.65, "hydrogen_bonds_accepted": 0}, {"atoms": "Si2–F4", "group": "F", "length_ang": 1.645, "bond_order": 0.58, "charge": -0.61, "hydrogen_bonds_accepted": 0}, {"atoms": "Si2–O7", "group": "OH", "length_ang": 1.667, "bond_order": 0.71, "charge": -0.93, "hydrogen_bonds_accepted": 0}, {"atoms": "Si2–O8", "group": "OH", "length_ang": 1.68, "bond_order": 0.67, "charge": -0.88, "hydrogen_bonds_accepted": 1}]}], "barrier": {"at_25_C_kJ_per_mol": {"ωB97M-V": 86.1, "PBE0-D3(BJ)": 78.9, "r²SCAN-D4": 77.2, "LC-ωPBE-D3(BJ)": 89.8, "CCSD(T)": 84.3, "ωB97M-V in C-PCM": 84.7}, "range_over_the_methods_kJ_per_mol": 12.6, "that_range_as_percent_of_ωB97M-V's_barrier": 15, "by_ωB97M-V_it_runs": "from intermediate 1 to saddle 1", "its_parts_by_ωB97M-V_kJ_per_mol": {"energy_in_a_vacuum": 57.8, "the_continuum": 33.1, "zero_point_energy": -5.7, "thermal_enthalpy": -1.2, "minus_T_times_entropy": 2.2}, "the_same_rise_by_the_structures'_B3LYP-D4_kJ_per_mol": 85.1}, "rates": [{"celsius": 25, "barrier_by_ωB97M-V_kJ_per_mol": 86.1, "log10_of_the_rate_per_second_with_1_mol_per_L_of_etchant": {"ωB97M-V": -2.3, "PBE0-D3(BJ)": -1.0, "r²SCAN-D4": -0.7, "LC-ωPBE-D3(BJ)": -2.9, "CCSD(T)": -2.0, "ωB97M-V in C-PCM": -2.0}}, {"celsius": 80, "barrier_by_ωB97M-V_kJ_per_mol": 86.8, "log10_of_the_rate_per_second_with_1_mol_per_L_of_etchant": {"ωB97M-V": 0.0, "PBE0-D3(BJ)": 1.1, "r²SCAN-D4": 1.4, "LC-ωPBE-D3(BJ)": -0.5, "CCSD(T)": 0.3, "ωB97M-V in C-PCM": 0.2}}], "net_reaction": {"about": "That bond's reaction with the neutral reagent, between separate molecules in the continuum with no explicit water, each at 1 mol/L but for water, which is pure. Against eight measured equilibria, ωB97M-V's net reactions are 28 kJ/mol (109%) too favourable for the four in which HF replaces a borate's OH, and 6 (47%) off on average for the rest.", "smiles": "F[Si](F)(F)O[SiH3] + O >> O[SiH3] + O[Si](F)(F)F", "free_energy_at_25_C_kJ_per_mol": {"ωB97M-V": 1.5, "PBE0-D3(BJ)": 1.7, "r²SCAN-D4": 0.1, "LC-ωPBE-D3(BJ)": 3.7, "CCSD(T)": 4.0, "ωB97M-V in C-PCM": 2.2}, "energy_without_thermal_terms_by_ωB97M-V_kJ_per_mol": 16.2}, "other_saddles_or_held_points": {"about": "These are the structures' own B3LYP-D4 energies, with no thermal terms, above the reactants' complex. None is on the paths above.", "list": [{"between": ["intermediate 1", "an adduct"], "is_a_saddle": true, "energy_kJ_per_mol": -107.1, "changing_bonds_ang": ["Si–O 2.81"]}, {"between": ["the products' complex", "an adduct"], "is_a_saddle": true, "energy_kJ_per_mol": -44.1, "changing_bonds_ang": ["Si–O 2.00", "O–H 1.18", "O–H 1.25"]}]}, "starts_in_the_search": 10850, "series": ["Si–OSiH₃, with OH or F on the centre, in which what changes is the number of F groups on the centre", "Si–OSiH₃, with F or OSiH₃ on the centre, in which what changes is the number of OSiH₃ groups on the centre", "SiF₃ bound to another Si through O, in which what changes is the group that leaves", "Si–OSiH₃, with F or CH₃ on the centre, in which what changes is the number of CH₃ groups on the centre", "SiF₃ bound to SiH₃ through a bridge, in which what changes is the bridge", "SiF₃–OSiH₃ with each etchant"], "structures_ang": {"the separate cluster": ["F -0.840 -1.371 2.127", "Si -1.008 -0.107 1.184", "F -0.867 1.173 2.108", "F -2.503 -0.129 0.655", "O 0.038 -0.112 0.014", "Si 1.081 0.096 -1.262", "H 1.416 1.532 -1.351", "H 0.395 -0.367 -2.486", "H 2.287 -0.714 -0.989"], "the reactants' complex": ["F 2.269 0.431 -1.506", "Si 1.051 -0.582 -1.456", "F 1.409 -1.718 -0.412", "F 1.031 -1.298 -2.875", "O -0.320 0.123 -1.168", "Si -1.756 0.809 -0.700", "O 1.458 0.753 1.662", "O -0.450 -0.852 2.168", "H -1.490 1.789 0.371", "H -2.659 -0.264 -0.237", "H -2.320 1.481 -1.890", "H 1.750 1.140 2.500", "H 0.343 -0.201 1.961", "H -0.316 -1.610 1.582"], "held point 1": ["F -0.913 -0.407 2.252", "Si -0.595 1.002 1.602", "F 0.829 1.471 2.118", "F -1.637 2.011 2.251", "O -0.729 1.009 0.035", "Si -0.428 1.104 -1.595", "O 1.712 -1.244 0.609", "O -0.237 -2.564 -0.348", "H -0.609 2.514 -2.004", "H -1.399 0.231 -2.283", "H 0.960 0.662 -1.846", "H 2.043 -0.681 -0.105", "H 0.929 -1.792 0.185", "H 0.075 -3.316 -0.871"], "intermediate 1": ["F 1.483 0.269 1.535", "Si 1.018 0.888 0.032", "F 0.599 1.517 -1.522", "F 2.510 0.535 -0.562", "O -0.158 -0.294 -0.114", "Si -1.263 -0.610 -1.307", "O 0.716 2.364 0.744", "O -0.427 -2.134 1.994", "H -2.179 0.536 -1.517", "H -0.599 -0.965 -2.583", "H -2.050 -1.775 -0.835", "H 0.412 3.038 0.119", "H 0.195 -1.920 2.705", "H -0.258 -1.448 1.311"], "saddle 1": ["F 2.150 -0.448 -0.121", "Si 1.453 0.527 -1.170", "F 0.610 -0.359 -2.194", "F 2.694 1.001 -2.070", "O -0.592 0.097 0.359", "Si -1.920 -0.650 -0.161", "O 0.795 1.888 -0.630", "O 0.488 -0.268 2.734", "H -2.507 -0.010 -1.380", "H -1.679 -2.083 -0.520", "H -3.011 -0.662 0.864", "H 0.018 1.528 -0.088", "H 0.072 -0.150 1.826", "H 1.428 -0.411 2.553"], "the products' complex": ["F -0.926 2.020 2.326", "Si -0.354 1.500 0.810", "F 0.247 0.940 -0.687", "F 1.189 1.600 1.372", "O -0.296 -2.171 -0.277", "Si 1.057 -2.056 -1.215", "O -1.028 2.851 0.103", "O -1.162 0.035 0.971", "H 0.811 -1.337 -2.490", "H 2.181 -1.401 -0.498", "H 1.442 -3.454 -1.533", "H -0.887 2.896 -0.854", "H -0.632 -1.348 0.167", "H -1.642 -0.075 1.805"]}, "run_times": ["search by a learned potential (OrbMol-v2) plus a model of solvation (14 atoms): 937 s on 16 vCPUs (AMD EPYC).", "convergence of saddles, with the descents to their ends, by B3LYP-D4 in C-PCM water, in PySCF, 6 runs (14 atoms): 130 to 511 s each on 4 vCPUs (AMD EPYC, Intel Xeon).", "relaxation of the lowest candidates by B3LYP-D4 in C-PCM water, in PySCF, 8 runs (3 to 14 atoms): 16 to 269 s each on 4 vCPUs (AMD EPYC, Intel Xeon).", "vibrations by B3LYP-D4 in C-PCM water, in PySCF, 5 runs (14 atoms): 127 to 180 s each on 16 vCPUs (AMD EPYC, Intel Xeon).", "def2-TZVPD single points in PySCF, in four functionals in SMD water, and in ωB97M-V also in C-PCM and a vacuum, 11 runs (3 to 14 atoms): 18 to 281 s each on 4 vCPUs (AMD EPYC, Intel Xeon).", "search by a learned potential (OrbMol-v2) plus a model of solvation, 5 runs (3 to 9 atoms): 10 to 234 s each on 4 vCPUs (AMD EPYC).", "vibrations by B3LYP-D4 in C-PCM water, in PySCF, 5 runs (3 to 9 atoms): 7 to 130 s each on 4 vCPUs (AMD EPYC)."]}